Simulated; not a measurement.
{"formula": "Ni2CuAl", "space_group": "P4/mmm", "property": "surface energy and work function", "of": {"face": "(0 0 1)", "terminations": ["CuAl, with 2 Ni at 1.67 Å beneath it as cut", "2 Ni, with CuAl at 1.67 Å beneath it as cut"]}, "method": {"name": "r²SCAN on a slab", "program": "dft", "known_error": "In our r²SCAN tests, work functions were 0.2 eV too low on average and up to 0.7 (37 faces of 16 crystals), and five elements' mean surface energies within 21% of measurement; compounds' are untested."}, "notes": ["The slab has no spin, so any moment that Ni would take up at the face is left out.", "The surface stress is rough: in our test on one face of a metal, it went from 0.8 to 1.9 N/m with the mesh and the thickness.", "The cut breaks 29.7 Ni–Al (2.48 Å) and 29.7 Ni–Cu (2.48 Å) bonds per nm², for the two new faces together.", "The slab's two sides differ, so its energy and stress are their means, and any pair of numbers is in the order of the terminations.", "The slab is bare and stoichiometric. A learned potential (PET-OMat) chose its cut and starting positions, from which r²SCAN relaxed it, with its middle held. A reconstruction may have been missed, and no other thickness was tried."], "structure": {"cell": {"a": 3.667, "c": 3.332}, "sites": [["Ni", "2e", 0, 0.5, 0.5], ["Cu", "1a", 0, 0, 0], ["Al", "1c", 0.5, 0.5, 0]], "relaxed_in": "r²SCAN", "starting_structure": "a calculated one from the Open Quantum Materials Database", "slab": {"atoms": 20, "thickness_A": 16.7, "surface_cell": {"a": 3.67, "b": 3.67, "gamma": 90.0}}}, "values": {"mean_surface_energy_J_per_m2": 2.49, "work_function_eV": [4.23, 4.74], "mean_tensile_surface_stress_averaged_over_directions_N_per_m": 2.2, "outer_atoms_move_out_from_slab_middle_A": [{"Cu": -0.01, "Al": -0.06}, {"Ni": -0.05}]}, "ground_state": {"method": "r²SCAN", "program": "dft", "energy_above_hull_meV_per_atom": 0, "magnetic_order": "none"}, "run_times": {"this_property": ["The learned potential PET-OMat, first guess at the structure, which DFT may not use (4 atoms): 17 s on 4 vCPUs (Intel Xeon).", "The learned potential PET-OMat, screening and relaxations of candidate slabs, 3 runs (at most 112 atoms): from 28 s (1 face) to 60 s (13 faces) on 16 vCPUs, summing to 1.9 min.", "r²SCAN relaxation in a fixed cell, 3 runs (cell with vacuum, 4 steps): from 11 s (20 atoms, 100 k-points) to 47 s (28 atoms, 64 k-points) on 16 vCPUs, summing to 90 s.", "r²SCAN single point, 3 runs (cell with vacuum): from 18 s (28 atoms, 121 k-points) to 51 s (16 atoms, 255 k-points) on 16 vCPUs, summing to 98 s.", "r²SCAN single point, 3 runs (4 atoms): from 30 s (4,500 k-points) to 69 s (3,872 k-points) on 4 vCPUs (Intel Xeon), summing to 2.5 min.", "Together these used 92 vCPU-minutes.", "These runs were for 3 cuts of its faces together."]}}